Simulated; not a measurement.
{"formula": "Bi3AuO6", "space_group": "P2/m", "property": "electronic permittivity and Born charges", "method": {"name": "HSE06 perturbation theory, with the ions held, on the structure from r²SCAN", "program": "dft", "known_error": "In our tests of HSE06 on 19 crystals without moments, the electronic permittivity was typically 2% from the measured one, and at worst 35% too low."}, "notes": ["The indices and the reflectance, at normal incidence, hold well below the gap and above the vibrations, and the polarisability is by Clausius and Mossotti's relation. A single permittivity is a mean over directions, and the single index and the reflectance follow from the mean electronic permittivity. The principal indices are listed lowest first, and the birefringence is their spread.", "Tensors have x along a and y in the plane of a and b, and a Born tensor is that of the atom at its site's listed position, with a row for each direction of the field. An element's sites are numbered in the structure's order.", "The structure's stability wasn't tested in HSE06.", "The values leave out spin–orbit coupling.", "The remaining notes are on the crystal's structure and ground state.", "In our tests on compounds of Rh, Ir, Pd, Pt or Au with oxygen or a halogen, the gap in r²SCAN was typically 30 to 50% narrower than HSE06's, which may itself be too wide."], "caution": "Some of these results are doubtful; see the notes after them.", "structure": {"cell": {"a": 3.981, "b": 5.66, "c": 6.98, "beta": 100.2}, "sites": [["Bi", "1a", 0, 0, 0], ["Bi", "2n", 0.3904, 0.5, 0.7389], ["Au", "1c", 0, 0, 0.5], ["O", "2j", 0.5, 0.2674, 0], ["O", "4o", 0.0679, 0.2424, 0.3016]], "relaxed_in": "r²SCAN", "starting_structure": "a calculated one, made by putting other elements into a structure from the Materials Project or the Crystallography Open Database and relaxing it with the learned potential PET-OMat"}, "values": {"electronic_permittivity": 5.89, "refractive_index": 2.43, "principal_refractive_indices": [2.277, 2.493, 2.506], "birefringence": 0.229, "reflectance_below_the_gap": 0.173, "electronic_polarisability_Å3_per_formula_unit": 22.9, "electronic_permittivity_tensor": [[5.29, 0, -0.32], [0, 6.22, 0], [-0.32, 0, 6.17]], "born_charges_e": [{"site": "Bi1", "mean": 5.08, "tensor": [[4.78, 0, -0.96], [0, 4.86, 0], [-0.23, 0, 5.59]]}, {"site": "Bi2", "mean": 4.46, "tensor": [[4.42, 0, 0.43], [0, 5.01, 0], [0.53, 0, 3.95]]}, {"site": "Au", "mean": 1.83, "tensor": [[-0.4, 0, -0.84], [0, 2.79, 0], [-0.99, 0, 3.11]]}, {"site": "O1", "mean": -2.85, "tensor": [[-2.37, 0, -0.15], [0, -3.11, 0], [-0.12, 0, -3.08]]}, {"site": "O2", "mean": -2.53, "tensor": [[-2.12, 0.21, 0.31], [0.16, -2.86, 0.37], [0.1, 0.24, -2.61]]}]}, "ground_state": {"method": "r²SCAN", "program": "dft", "energy_above_hull_meV_per_atom": 24, "magnetic_order": "none"}, "notes_on_the_results": {"notes": ["Where the gap without exact exchange is narrow or closed, as it is here, HSE06's electronic permittivity can be far off. In our test on PbS, as HSE06 relaxed it, it was 24% too low.", "The remaining notes are on the crystal's structure and ground state.", "The crystal's relaxation began in space group P-1 with 10 atoms in the primitive cell, and ended within 0.03 Å of the higher symmetry of space group P2/m."]}, "run_times": {"this_property": ["HSE06 single point (10 atoms, 60 k-points): 19 s on 16 vCPUs (AMD EPYC).", "HSE06 DFPT permittivity and Born charges with their ground state (10 atoms, 60 k-points, further k-points of its own for the field's response): 2.2 min on 16 vCPUs (AMD EPYC).", "Together these used 40 vCPU-minutes."]}}